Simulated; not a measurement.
{"property": "formation energy and charge levels of a defect in a 2D semiconductor or insulator", "host": "monolayer MoTe₂ (2H)", "formula": "MoTe2", "defect": "vanadium (V) on a site of Mo beside O on a site of Te", "symbol": "V_Mo–O_Te", "series": ["Atoms on a site of Mo, beside O on a site of Te, in monolayer MoTe₂, with what is put in changing", "Monolayers with V on the site of a cation beside O on the site of an anion, with the host changing"], "method": "Plane-wave PAW DFT in our DFT code, on a free-standing monolayer that repeats only in its plane, with no symmetry and no vibrations. r²SCAN+rVV10 made 83 rough relaxations in a cell of 36 sites at one k-point, from different sites, remade bonds, random moves and net spins, and from the lowest neutral shapes among 120 relaxations in the learned potential PET-MAD and in another. r²SCAN+rVV10 relaxed the lowest few at each charge in the main cell of 108 sites at Γ, and HSE06, which has no dispersion here, relaxed the lowest few of those, and each charge's shape at the next. r²SCAN+rVV10 also tried HSE06's lowest. rev-vdW-DF2 relaxed only r²SCAN+rVV10's lowest, or failing that HSE06's. Each of these three functionals has its own lattice, which is held. Forces were brought under 0.025 eV/Å. The charges from −2 to +2 were tried. The screened hybrid is a single point on HSE06's structure. It is r²SCAN with a share of exact exchange that follows the sheet's calculated screening, from 5% at short range to 100% at long range. Spin–orbit coupling is only in the values that name it, which are single points with any moment along the normal. Each listed charge's lowest state in the main cell was tested by our DFT code's search for lower electronic states. A charged cell is corrected to a lone defect by our own form of the dielectric-slab correction (after Komsa and others, Phys. Rev. X 4, 031044), with r²SCAN+rVV10's static polarisabilities and the far atoms' potentials.", "lab_check_and_known_error": "This kind missed its lab check for levels, sites and ionisation energies, and passed it for the type of doping. The levels were measured by tunnelling in Mo and W dichalcogenides on substrates, while these sheets are free, and are themselves uncertain by 0.1 to 0.35 eV. With spin–orbit shifts added, HSE06's one-electron levels missed 21 measured depths by 0.30 eV on average (14% of the gap, against a mark of 10%), mostly by being shallower, and ordered 87% of clearly different pairs rightly. Its charge transition levels missed 12 by 0.29 eV (15%), the screened hybrid's by 0.27 (14%), and both ordered only 55% rightly. HSE06 had the measured type of doping in 24 of 26 cases, and the site, shape or spin in 10 of 14, some of them measured on thicker crystals, and two hosts' ionisation energies missed by 3% on average. Before doubtful measurements were set aside those were 25 of 29, 10 of 15 and, for three hosts, 6%. No formation energy was checked against a measurement. In r²SCAN+rVV10, and mostly in Mo and W dichalcogenides, a cell about twice as large moved formation energies and levels by 0.02 eV on average (under 1% of the mean energy or gap), though a shallow carrier's can move by 0.2. In that functional VASP repeated 49 formation energies to 0.02 eV on average (0.7% of their mean size), and 99 levels to under 0.01 eV (0.3% of the gap). In 59 cases from across this kind, a search with three times the starts found an HSE06 state that was over 0.1 eV lower (4% of a typical gap) at 10 of 195 charges, by up to 0.85 eV, though at none in a Mo or W dichalcogenide.", "definitions": "A defect counts as named while its guests stay near their sites and no other atom leaves its own by most of a bond. Other defects of the same atoms, such as swaps, weren't searched in full. Charge transition levels are thermodynamic, between the lowest shapes and spins found at each charge, and include the weakly screened energy of charging a sheet in vacuum. Of the band gaps, only the screened hybrid's and G₀W₀'s have that energy too, so a level just beyond another method's edge (a negative depth) can be inside a free sheet's gap. The screened hybrid's depths can be a few tenths of an eV too large, as its gap is mostly wider than G₀W₀'s and lacks spin–orbit coupling. A substrate or a dielectric would narrow the gap, and make donors and acceptors shallower. A carrier spreads over the cell if its mean weight on the outer half of the atoms is over 60% of that on all. A charge that is only such a carrier isn't counted, and a method that doesn't hold a charge has no value for its levels. A defect that is positive at mid-gap acts as a donor, and one that is negative as an acceptor, while a neutral one may still be a deep trap. There two charges are given where a level lies within 0.1 eV, and a neutral defect's spread carrier counts as given up. The screening length is 2π times the in-plane polarisability. One-electron levels are Kohn–Sham eigenvalues above that method's valence band, aligned by the far atoms with no charge correction. They're among the ten bands on either side of the last filled one, less those that spread over the cell. Without spin or spin–orbit coupling each holds two electrons. HSE06's solid reservoirs have r²SCAN+rVV10's cells, which are scaled to its own minimum unless they hold layers, chains or molecules. In a limit that is rich in one of the host's elements, the monolayer sets the other's, and no further compound is considered. A method in which the monolayer is unstable against its elements has no such limits. Heights count from the bent sheet, and nearest atoms are in Å from the defect's middle, with z along the normal. Moments are Hirshfeld's. A small v is a vacancy.", "notes": ["HSE06 suits metals poorly, so its formation energies that rest on metallic vanadium are less sure, though the levels don't rest on that. In HSE06, r²SCAN+rVV10 and rev-vdW-DF2 that metal has a cohesion of about 3.5, 4.9 and 5.6 eV an atom.", "V_Mo–O_Te(+1) is counted, in r²SCAN+rVV10 and the runs that start from it, with a net spin of 0 μB.", "V_Mo–O_Te(+1) has opposed moments in HSE06, which favours them, so it may be a broken-symmetry stand-in for the true spin state. Its largest moment is 1.4 μB there, and 0.0 in r²SCAN+rVV10, where a search found a state only 3 meV lower, probably with moments.", "V_Mo–O_Te(-1) has opposed moments in HSE06, which favours them, so it may be a broken-symmetry stand-in for the true spin state. Its largest moment is 1.4 μB there, and 0.0 in r²SCAN+rVV10.", "V_Mo–O_Te(-2) has opposed moments in HSE06, which favours them, so it may be a broken-symmetry stand-in for the true spin state. Its largest moment is 1.6 μB there, and 1.3 in r²SCAN+rVV10.", "At the charge +2, HSE06 didn't hold a further hole at the defect.", "In the screened hybrid the charge +1 is stable over less than 0.15 eV, which is within the method's error."], "host_values": {"lattice_constants_Å": {"HSE06": [3.512], "r²SCAN+rVV10": [3.54], "rev-vdW-DF2": [3.538]}, "bonds_in_HSE06_Å": {"Mo–Te": [2.7]}, "band_gap_eV": {"HSE06": 1.57, "screened hybrid": 1.9, "r²SCAN+rVV10": 1.17, "rev-vdW-DF2": 1.11, "r²SCAN+rVV10 with spin–orbit coupling": 1.04, "G₀W₀ from r²SCAN, on HSE06's structure": 1.67}, "valence_band_from_the_vacuum_eV": {"HSE06": -5.22, "screened hybrid": -5.4, "r²SCAN+rVV10": -5.08, "rev-vdW-DF2": -5.08, "r²SCAN+rVV10 with spin–orbit coupling": -4.95}, "static_screening_length_in_r²SCAN+rVV10_Å": 67.6, "carriers_trapped_by_the_perfect_sheet": {"about": "In the same cells and methods, the sheet with no defect was searched for a pair of holes or of electrons that traps itself, from joined atoms and broken bonds, and in HSE06 for a single carrier, from a few distortions. A positive depth means that they are lower trapped than in the band, and a negative one that the state is metastable. No barrier to trapping was calculated, and none of this was checked against a measurement.", "states": [{"carriers": "an electron", "structure_in_HSE06": "No bond is made or broken. The largest moment is 0.78 μB, on Mo.", "transition": "(0/-1)", "below_the_conduction_band_eV": {"HSE06": -0.06, "screened hybrid": 0.02}}, {"carriers": "two electrons", "structure_in_HSE06": "No bond is made or broken. The largest moment is 0.80 μB, on Mo.", "transition": "(0/-2)", "below_the_conduction_band_eV": {"HSE06": -0.33, "screened hybrid": -0.24}}]}, "formation_energy_eV_per_formula_unit": {"HSE06": -1.0, "r²SCAN+rVV10": -0.66, "rev-vdW-DF2": -0.53}}, "formation_energy_when_neutral_eV": {"from non-magnetic bcc V, O₂ gas, bcc Mo and solid Te (P3_121)": {"HSE06": -1.69, "r²SCAN+rVV10": -2.07, "rev-vdW-DF2": -2.06}, "on the two limits": "They are lower bounds, since a guest's own compounds with the host's elements may form first, which can raise them by several eV.", "Mo-rich, with V from non-magnetic bcc V and O from O₂ gas": {"HSE06": -2.19, "r²SCAN+rVV10": -2.4, "rev-vdW-DF2": -2.32}, "Te-rich, with V from non-magnetic bcc V and O from O₂ gas": {"HSE06": -2.69, "r²SCAN+rVV10": -2.73, "rev-vdW-DF2": -2.59}}, "energy_to_part_it_into_its_two_neutral_defects_eV": {"HSE06": 0.31, "r²SCAN+rVV10": 0.28, "rev-vdW-DF2": 0.23}, "charge_with_the_Fermi_level_at_mid_gap": {"HSE06": "-1", "screened hybrid": "0 or -1", "r²SCAN+rVV10": "0 or -1", "rev-vdW-DF2": "-1"}, "charges_stable_within_the_gap": {"HSE06": [0, -1], "screened hybrid": [1, 0, -1]}, "charge_transition_levels": [{"transition": "(+1/0)", "caution": "Some of these results are doubtful; see the notes after them.", "from_the_vacuum_eV": {"HSE06": -5.33, "screened hybrid": -5.32, "r²SCAN+rVV10": -5.34, "rev-vdW-DF2": -5.31, "r²SCAN+rVV10 with spin–orbit coupling": -5.23}, "above_the_valence_band_eV": {"HSE06": -0.11, "screened hybrid": 0.08, "r²SCAN+rVV10": -0.26, "rev-vdW-DF2": -0.23, "r²SCAN+rVV10 with spin–orbit coupling": -0.29}, "below_the_conduction_band_eV": {"HSE06": 1.68, "screened hybrid": 1.82, "r²SCAN+rVV10": 1.44, "rev-vdW-DF2": 1.33, "r²SCAN+rVV10 with spin–orbit coupling": 1.33}, "notes_on_the_results": {"caution": ["At the charge +1, r²SCAN+rVV10 has another shape or spin than HSE06, and rev-vdW-DF2 starts from that. At the charge +1 the carrier is lower when spread over the cell in r²SCAN+rVV10, where a higher state that holds it is counted."]}}, {"transition": "(0/-1)", "from_the_vacuum_eV": {"HSE06": -4.53, "screened hybrid": -4.51, "r²SCAN+rVV10": -4.56, "rev-vdW-DF2": -4.65, "r²SCAN+rVV10 with spin–orbit coupling": -4.53}, "above_the_valence_band_eV": {"HSE06": 0.68, "screened hybrid": 0.89, "r²SCAN+rVV10": 0.52, "rev-vdW-DF2": 0.43, "r²SCAN+rVV10 with spin–orbit coupling": 0.42}, "below_the_conduction_band_eV": {"HSE06": 0.89, "screened hybrid": 1.02, "r²SCAN+rVV10": 0.65, "rev-vdW-DF2": 0.67, "r²SCAN+rVV10 with spin–orbit coupling": 0.62}}, {"transition": "(-1/-2)", "from_the_vacuum_eV": {"HSE06": -3.5, "screened hybrid": -3.3, "r²SCAN+rVV10": -3.29, "r²SCAN+rVV10 with spin–orbit coupling": -3.28}, "above_the_valence_band_eV": {"HSE06": 1.71, "screened hybrid": 2.1, "r²SCAN+rVV10": 1.78, "r²SCAN+rVV10 with spin–orbit coupling": 1.66}, "below_the_conduction_band_eV": {"HSE06": -0.14, "screened hybrid": -0.19, "r²SCAN+rVV10": -0.61, "r²SCAN+rVV10 with spin–orbit coupling": -0.63}, "notes_on_the_results": {"caution": ["In HSE06 and the screened hybrid the perfect sheet's own level for trapped electrons is deeper than this one or within 0.2 eV of it, so in this step the defect holds them little better, if at all."]}}], "agreement_of_the_methods": "HSE06, r²SCAN+rVV10 and rev-vdW-DF2 agree on the sign of the formation energy from the elements, and span 0.38 eV, or 18% of the largest. HSE06, screened hybrid, r²SCAN+rVV10 and rev-vdW-DF2 agree on its charge at mid-gap, though a level lies close to there. From the vacuum, the 4 functionals' (+1/0) levels span 0.03 eV, or 2% of HSE06's gap. From the vacuum, the 4 functionals' (0/-1) levels span 0.14 eV, or 9% of HSE06's gap. From the vacuum, the 3 functionals' (-1/-2) levels span 0.21 eV, or 13% of HSE06's gap.", "states": [{"charge": 1, "method": "HSE06", "net_spin_μB": 2, "structure": "One V lies 0.31 Å sideways from a site of Mo, with 1 O at 1.91 Å, 5 Te at 2.71, 2.74 (×2) and 2.75 (×2) Å and 4 Mo at 3.08, 3.14, 3.50 and 3.61 Å. One O lies 0.96 Å inwards from a site of Te, with 1 V at 1.91 Å and 2 Mo at 2.04 and 2.07 Å. The two sites are 2.71 Å apart. The V and the O are 1.91 Å apart.", "largest_moments_μB": ["V 1.35", "Mo 0.48", "Mo 0.48", "Mo 0.43", "Mo -0.38", "Mo -0.17", "Mo 0.12"], "Bader_charges_e": ["V +1.27", "O -1.17"], "one_electron_levels_in_the_gap_eV": {"HSE06": ["1.08: up, empty, 48% on Mo, 32% on V, 19% on Te", "1.28: up, empty, 56% on Mo, 29% on Te, 15% on V", "1.40: up, empty, 68% on Mo, 22% on Te, 9% on V", "1.49: up, empty, 39% on Mo, 32% on V, 27% on Te", "0.46: down, empty, 62% on Mo, 27% on Te, 9% on V", "0.73: down, empty, 62% on Mo, 28% on Te, 7% on V"], "r²SCAN+rVV10 with spin–orbit coupling": ["0.06 (×2): empty"]}, "charge_correction_eV": 0.62, "nearest_atoms": ["V 0.02 -0.86 -0.08", "O -0.02 0.86 0.74", "Mo -1.57 1.84 -0.16", "Mo 1.59 1.79 -0.17", "Te 1.68 -2.09 1.68", "Te -1.70 -2.09 1.69", "Te -1.74 -2.17 -1.75", "Te 1.72 -2.15 -1.79", "Te 0.01 0.89 -2.19", "Te -3.38 0.89 1.69", "Te 3.38 0.89 1.71", "Te 1.70 3.79 1.69", "Te -1.70 3.81 1.70", "Mo 3.51 -1.12 -0.06", "Mo 1.77 -4.23 -0.02", "Mo -1.78 -4.26 -0.01", "Mo -3.57 -1.17 -0.04", "Mo -0.01 4.90 -0.08"], "next_states_found": [{"higher_by_eV": {"HSE06": 0.1}, "net_spin_μB": 0, "structure": "One V lies 0.36 Å sideways from a site of Mo, with 1 O at 1.83 Å, 5 Te at 2.66, 2.73 (×2) and 2.75 (×2) Å and 4 Mo at 3.03 (×2) and 3.55 (×2) Å. One O lies 0.93 Å inwards and 0.05 Å sideways from a site of Te, with 1 V at 1.83 Å and 2 Mo at 2.08 Å. The two sites are 2.71 Å apart. The V and the O are 1.83 Å apart."}, {"higher_by_eV": {"HSE06": 0.32}, "net_spin_μB": 4, "structure": "One V lies 0.06 Å along the normal and 0.39 Å sideways from a site of Mo, with 1 O at 1.97 Å, 5 Te at 2.71, 2.77 (×2) and 2.79 (×2) Å and 4 Mo at 3.12 (×2) and 3.58 (×2) Å. One O lies 0.95 Å inwards and 0.12 Å sideways from a site of Te, with 1 V at 1.97 Å and 2 Mo at 2.04 Å. The two sites are 2.71 Å apart. Of the host's atoms, these have drawn together: Mo–Mo from 3.51 to 3.14 Å. The V and the O are 1.97 Å apart."}]}, {"charge": 0, "method": "HSE06", "net_spin_μB": 1, "structure": "One V lies 0.34 Å sideways from a site of Mo, with 1 O at 1.89 Å, 5 Te at 2.70 and 2.74 (×4) Å and 4 Mo at 3.06 (×2) and 3.55 (×2) Å. One O lies 0.94 Å inwards from a site of Te, with 1 V at 1.89 Å and 2 Mo at 2.06 Å. The two sites are 2.71 Å apart. The V and the O are 1.88 Å apart.", "largest_moments_μB": ["V 1.06", "Mo 0.49", "Mo 0.49", "Mo -0.25", "Mo -0.25", "Mo -0.16", "Mo -0.16"], "Bader_charges_e": ["V +1.28", "O -1.16"], "one_electron_levels_in_the_gap_eV": {"HSE06": ["1.35 (×2): up, empty, 60% on Mo, 22% on Te, 18% on V", "0.82: down, empty, 63% on Mo, 29% on Te, 7% on V"], "r²SCAN+rVV10 with spin–orbit coupling": ["0.27: empty", "0.90: empty", "0.94: empty"]}, "nearest_atoms": ["V 0.00 -0.84 -0.09", "O 0.00 0.84 0.76", "Mo -1.59 1.77 -0.16", "Mo 1.59 1.77 -0.16", "Te 1.68 -2.09 1.67", "Te -1.68 -2.09 1.67", "Te 1.72 -2.16 -1.76", "Te -1.72 -2.16 -1.76", "Te 0.00 0.85 -2.19", "Te 3.38 0.88 1.71", "Te -3.38 0.88 1.71", "Te -1.70 3.78 1.69", "Te 1.70 3.78 1.69", "Mo 3.54 -1.14 -0.05", "Mo -3.54 -1.14 -0.05", "Mo 1.79 -4.26 -0.01", "Mo -1.79 -4.26 -0.01", "Mo 0.00 4.88 -0.08"], "next_states_found": [{"higher_by_eV": {"HSE06": 0.36}, "net_spin_μB": 3, "structure": "One V lies 0.07 Å along the normal and 0.38 Å sideways from a site of Mo, with 1 O at 1.97 Å, 5 Te at 2.69, 2.74, 2.76, 2.78 and 2.81 Å and 4 Mo at 3.04, 3.12, 3.48 and 3.62 Å. One O lies 0.94 Å inwards and 0.10 Å sideways from a site of Te, with 1 V at 1.97 Å and 2 Mo at 2.02 and 2.05 Å. The two sites are 2.70 Å apart. Of the host's atoms, these have drawn together: Mo–Mo from 3.51 to 3.14 Å. The V and the O are 1.96 Å apart."}]}, {"charge": -1, "method": "HSE06", "net_spin_μB": 0, "structure": "One V lies 0.07 Å along the normal and 0.26 Å sideways from a site of Mo, with 1 O at 1.98 Å, 5 Te at 2.71 (×3) and 2.73 (×2) Å and 4 Mo at 3.12 (×2) and 3.53 (×2) Å. One O lies 0.95 Å inwards from a site of Te, with 1 V at 1.98 Å and 2 Mo at 2.03 Å. The two sites are 2.70 Å apart. Of the host's atoms, these have drawn together: Mo–Mo from 3.51 to 3.14 Å. The V and the O are 1.98 Å apart.", "largest_moments_μB": ["V 1.45", "Mo -0.30", "Mo -0.30", "Mo -0.25", "Mo -0.25", "Mo -0.10", "Mo -0.10"], "Bader_charges_e": ["V +1.25", "O -1.17"], "one_electron_levels_in_the_gap_eV": {"HSE06": ["0.10: up, filled, 65% on Mo, 23% on Te, 12% on V", "1.38: up, empty, 63% on Mo, 20% on Te, 16% on V", "0.07 (×2): down, filled, 65% on Mo, 28% on Te", "0.09: down, filled, 67% on Mo, 27% on Te, 5% on V"], "r²SCAN+rVV10 with spin–orbit coupling": ["0.09 (×2): filled"]}, "charge_correction_eV": 0.66, "nearest_atoms": ["V 0.00 -0.88 -0.16", "O 0.00 0.88 0.74", "Mo 1.57 1.82 -0.16", "Mo -1.57 1.82 -0.16", "Te -1.67 -2.05 1.66", "Te 1.67 -2.05 1.67", "Te 1.73 -2.14 -1.82", "Te -1.73 -2.14 -1.82", "Te 0.00 0.90 -2.21", "Te 3.37 0.90 1.69", "Te -3.37 0.90 1.69", "Te -1.70 3.81 1.70", "Te 1.70 3.81 1.70", "Mo 1.74 -4.20 -0.03", "Mo -1.74 -4.20 -0.03", "Mo 3.52 -1.13 -0.07", "Mo -3.52 -1.13 -0.07", "Mo 0.00 4.93 -0.07"], "next_states_found": [{"higher_by_eV": {"HSE06": 0.28}, "net_spin_μB": 2, "structure": "One V lies 0.07 Å along the normal and 0.39 Å sideways from a site of Mo, with 1 O at 1.95 Å, 5 Te at 2.67, 2.76 (×2) and 2.78 (×2) Å and 4 Mo at 3.04 (×2) and 3.55 (×2) Å. One O lies 0.92 Å inwards and 0.08 Å sideways from a site of Te, with 1 V at 1.95 Å and 2 Mo at 2.03 Å. The two sites are 2.71 Å apart. Of the host's atoms, these have drawn together: Mo–Mo from 3.51 to 3.15 Å. The V and the O are 1.96 Å apart."}]}, {"charge": -2, "method": "HSE06", "net_spin_μB": 1, "structure": "One V lies 0.08 Å along the normal and 0.39 Å sideways from a site of Mo, with 1 O at 1.96 Å, 5 Te at 2.68, 2.75 (×2) and 2.77 (×2) Å and 4 Mo at 3.06 (×2), 3.54 and 3.56 Å. One O lies 0.93 Å inwards and 0.09 Å sideways from a site of Te, with 1 V at 1.96 Å and 2 Mo at 2.03 Å. The two sites are 2.71 Å apart. Of the host's atoms, these have drawn together: Mo–Mo from 3.51 to 3.14 Å. The V and the O are 1.96 Å apart.", "largest_moments_μB": ["V 1.58", "Mo 0.75", "Mo -0.68", "Mo -0.14", "Mo -0.14", "Mo -0.11", "Mo -0.09"], "Bader_charges_e": ["V +1.27", "O -1.17"], "one_electron_levels_in_the_gap_eV": {"HSE06": ["0.45: up, filled, 57% on Mo, 28% on Te, 14% on V", "0.13 (×2): down, filled, 64% on Mo, 28% on Te, 6% on V", "0.33: down, filled, 62% on Mo, 33% on Te, 5% on V"], "r²SCAN+rVV10 with spin–orbit coupling": ["0.00: filled", "0.11 (×2): filled", "0.29: filled", "0.71: filled"]}, "charge_correction_eV": 2.62, "nearest_atoms": ["V 0.00 -0.86 -0.18", "O 0.00 0.86 0.75", "Mo -1.57 1.75 -0.17", "Mo 1.57 1.76 -0.17", "Te -1.65 -2.18 1.62", "Te 1.65 -2.17 1.63", "Te -1.71 -2.28 -1.79", "Te 0.00 0.85 -2.23", "Te 1.71 -2.27 -1.80", "Te -3.36 0.80 1.68", "Te 3.35 0.81 1.68", "Te -1.71 3.73 1.69", "Te 1.69 3.73 1.69", "Mo -3.53 -1.22 -0.08", "Mo 3.52 -1.22 -0.08", "Mo 1.83 -4.37 -0.02", "Mo -1.85 -4.38 -0.02", "Mo -0.01 4.84 -0.08"], "next_states_found": [{"higher_by_eV": {"HSE06": 0.17}, "net_spin_μB": 3, "structure": "One V lies 0.08 Å along the normal and 0.38 Å sideways from a site of Mo, with 1 O at 1.96 Å, 5 Te at 2.68, 2.75 (×2) and 2.78 (×2) Å and 4 Mo at 3.06 (×2) and 3.55 (×2) Å. One O lies 0.93 Å inwards and 0.09 Å sideways from a site of Te, with 1 V at 1.96 Å and 2 Mo at 2.03 Å. The two sites are 2.71 Å apart. Of the host's atoms, these have drawn together: Mo–Mo from 3.51 to 3.15 Å. The V and the O are 1.97 Å apart."}]}], "lowest_neutral_shapes_of_the_search": [{"method": "r²SCAN+rVV10, roughly, in the small cell", "above_the_lowest_eV": 0.0, "net_spin_μB": 1, "structure": "One V lies 0.33 Å sideways from a site of Mo, with 1 O at 1.89 Å, 5 Te at 2.70 and 2.75 (×4) Å and 4 Mo at 3.09 (×2), 3.56 and 3.59 Å. One O lies 0.93 Å inwards from a site of Te, with 1 V at 1.89 Å and 2 Mo at 2.07 and 2.09 Å. The two sites are 2.72 Å apart. The V and the O are 1.88 Å apart."}, {"method": "r²SCAN+rVV10, roughly, in the small cell", "above_the_lowest_eV": 1.26, "net_spin_μB": 5, "structure": "One V lies 0.37 Å sideways from a site of Mo, with 1 O at 1.99 Å, 5 Te at 2.75, 2.77 (×2) and 2.79 (×2) Å and 4 Mo at 3.15, 3.19 and 3.60 (×2) Å. One O lies 0.94 Å inwards and 0.12 Å sideways from a site of Te, with 1 V at 1.99 Å and 2 Mo at 2.04 and 2.06 Å. The two sites are 2.71 Å apart. Of the host's atoms, these have drawn together: Mo–Mo from 3.54 to 3.14 Å. The V and the O are 2.00 Å apart."}, {"method": "r²SCAN+rVV10, roughly, in the small cell", "above_the_lowest_eV": 2.16, "net_spin_μB": 1, "structure": "One V lies in the sheet's middle plane, in a hollow, with 2 Mo at 2.56 and 2.58 Å and 6 Te at 2.64 (×4) and 2.88 (×2) Å. One O lies 0.94 Å inwards and 0.35 Å sideways from a site of Te, with 2 Mo at 1.89 and 1.98 Å. A site of Mo is empty, and around it Te–Te is 3.60, 3.62, 3.65, 3.69, 3.74 and 3.83 Å, against 3.54 and 3.59 Å in the perfect sheet. The two sites are 2.72 Å apart. Of the host's atoms, these have drawn together: Mo–Mo from 3.54 to 3.05 Å. The V and the O are 4.09 Å apart."}, {"method": "r²SCAN+rVV10, roughly, in the small cell", "above_the_lowest_eV": 2.19, "net_spin_μB": 3, "structure": "One Mo lies 0.25 Å from the sheet's middle plane, with 1 O at 2.09 Å, 1 V at 2.45 Å, 6 Te at 2.71, 2.73, 2.76, 2.85, 2.96 and 3.28 Å and 2 Mo at 2.74 and 3.56 Å. One V lies 0.12 Å along the normal and 0.43 Å sideways from a site of Mo, with 1 O at 1.97 Å, 4 Mo at 2.45, 3.06, 3.19 and 3.44 Å and 5 Te at 2.60, 2.63, 2.80 and 2.84 (×2) Å. One O lies 1.01 Å inwards and 0.34 Å sideways from a site of Te, with 1 V at 1.97 Å and 2 Mo at 2.00 and 2.09 Å. A site of Mo is empty, and around it Te–Te is 3.16, 3.46, 3.55, 3.58 (×2) and 3.97 Å, against 3.54 and 3.59 Å in the perfect sheet. Of the host's atoms, these have drawn together: Te–Te from 3.59 to 3.16 Å. The V and the O are 1.96 Å apart."}], "run_times": ["r²SCAN+rVV10 single point in our DFT code (36 atoms): 14 s on 4 vCPUs (AMD EPYC).", "r²SCAN+rVV10 rough relaxations of the search, up to eight in turn, in our DFT code, 17 runs (36 atoms): 81 to 1,748 s each on 4 vCPUs (AMD EPYC 9755).", "relaxations with a learned potential, and not DFT (36 atoms): 5 s on one shared H100.", "relaxations with the learned potential PET-MAD, and not DFT (36 atoms): 81 s on 16 vCPUs (AMD EPYC).", "r²SCAN+rVV10 single point in our DFT code, 6 runs (108 atoms): 46 to 357 s each on 16 vCPUs (AMD EPYC, AMD EPYC 9755, Intel Xeon 6975P-C).", "r²SCAN+rVV10 relaxation in our DFT code, 11 runs (108 atoms): 211 to 791 s each on 16 vCPUs (AMD EPYC 9755, Intel Xeon 6975P-C).", "HSE06 single point in our DFT code (108 atoms): 408 s on 16 vCPUs (AMD EPYC).", "HSE06 relaxation in our DFT code, 14 runs (108 atoms): 17 to 63 s each on one H100.", "HSE06 search for a lower electronic state in our DFT code, 5 runs (108 atoms): 104 to 215 s each on one H100.", "r²SCAN+rVV10 search for a lower electronic state in our DFT code, in which at least one calculation stopped for want of memory (108 atoms): 463 s on 16 vCPUs (Intel Xeon 6975P-C).", "r²SCAN+rVV10 search for a lower electronic state in our DFT code (108 atoms): 112 s on one H100.", "screened hybrid single point in our DFT code (108 atoms): 43 s on one H200.", "screened hybrid single point with a search for a lower electronic state in our DFT code, 4 runs (108 atoms): 193 to 233 s each on one H100.", "rev-vdW-DF2 single point in our DFT code (108 atoms): 52 s on 16 vCPUs (AMD EPYC).", "rev-vdW-DF2 relaxation with a search for a lower electronic state in our DFT code, 4 runs (108 atoms): 175 to 869 s each on 16 vCPUs (AMD EPYC 9755, Intel Xeon 6975P-C, Intel Xeon Platinum 8488C).", "r²SCAN+rVV10 spin–orbit single point in our DFT code (108 atoms): 17 s on one H100.", "r²SCAN+rVV10 spin–orbit single point with a search for a lower electronic state in our DFT code, 4 runs (108 atoms): 29 to 79 s each on one H100.", "r²SCAN+rVV10 search for a lower electronic state in our DFT code, 3 runs (108 atoms): 999 to 2,107 s each on 16 vCPUs (AMD EPYC 9755, Intel Xeon 6975P-C, Intel Xeon Platinum 8488C)."]}